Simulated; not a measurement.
{"formula": "Ca3USc2As6", "space_group": "C2/m", "property": "relaxed structure and formation energy", "method": {"name": "r²SCAN", "program": "dft", "known_error": "On compounds of Pa to Cm in our tests, with or without rVV10, it missed over 50 measured formation enthalpies by 0.07 to 0.08 eV per atom and 147 volumes by 2.2% on average. Its competing phases and elements may have used any of our builds. Put on one zero, their energies agreed within 0.13 meV per atom in nine of ten, but about one magnetic run in fifty ended in another state."}, "notes": ["A learned potential took the relaxation's first steps, and DFT finished it. No distortion of lower symmetry was looked for, except any that an order of spins or orbitals brings, so the crystal may be unstable against one.", "The values with spin–orbit coupling rest on a further run, with no atom moved. All the others leave it out. With Pa to Cm we haven't tested the coupling's effect on the formation energy against measurement, and it can differ much between functionals and between programs.", "The hull is built from a list of measured and predicted phases of these elements, in the same method. Most of those were relaxed by a learned potential and then loosely by DFT, which in a few left the potential's cell as it was.", "In our tests the cohesive energies of 22 transition metals missed by 0.4 eV per atom on average, and a compound carries its elements' errors in proportion.", "In our tests the cohesive energies of Th to Cm missed by up to 1 eV per atom.", "A label such as Ca1 counts that element's sites, in the structure's order.", "Our list of phases has no other structure of this formula, so none was compared.", "Uranium has no stable isotope, so this crystal is radioactive.", "With spin–orbit coupling a gap in r²SCAN is usually too narrow, so it needn't be nearer the real one than the gap without."], "structure": {"cell": {"a": 6.987, "b": 12.097, "c": 7.165, "beta": 108.91}, "sites": [["Ca", "2a", 0, 0, 0], ["Ca", "4g", 0, 0.3318, 0], ["U", "2d", 0, 0.5, 0.5], ["Sc", "4h", 0, 0.1663, 0.5], ["As", "4i", 0.2453, 0, 0.7227], ["As", "8j", 0.2392, 0.3352, 0.7239]], "relaxed_in": "r²SCAN", "before_relaxation": {"source": "a calculated one from the Alexandria database", "space_group": "C2/m", "cell": {"a": 7.007, "b": 12.131, "c": 7.192, "beta": 108.91}, "sites": [["Ca", "2a", 0, 0, 0], ["Ca", "4g", 0, 0.332, 0], ["U", "2d", 0, 0.5, 0.5], ["Sc", "4h", 0, 0.1664, 0.5], ["As", "4i", 0.2447, 0, 0.7227], ["As", "8j", 0.2394, 0.3349, 0.7238]]}}, "values": {"formation_energy_eV_per_atom": -1.377, "energy_above_hull_meV_per_atom": 36, "cohesive_energy_eV_per_atom": 4.46, "band_gap_eV": 0.71, "gap_is_direct": false, "least_direct_gap_eV": 0.81, "density_g_per_cm3": 5.2, "volume_Å3_per_atom": 23.87, "magnetic_order": "none", "formation_energy_with_spin_orbit_eV_per_atom": -1.396, "band_gap_with_spin_orbit_eV": 0.56, "least_direct_gap_with_spin_orbit_eV": 0.57, "dimensions_of_bonding": 3, "is_polar": false, "nearest_neighbours_Å": {"U–As": 2.75, "Sc–As": 2.79, "Ca–As": 2.98}, "neighbours": {"Ca1": "6 As (4 at 2.98 and 2 at 3.02 Å) [CaAs₆ octahedron, angles 84 to 96°]", "Ca2": "6 As (2 at 2.98, 2 at 2.99 and 2 at 3.00 Å) [CaAs₆ octahedron, angles 84 to 96°]", "U": "6 As (2 at 2.75 and 4 at 2.76 Å) [UAs₆ octahedron]", "Sc": "6 As at 2.79 Å [ScAs₆ octahedron, angles 86 to 93°]", "As1": "1 U at 2.75 Å, 2 Sc at 2.79 Å and 3 Ca (2 at 2.99 and 1 at 3.02 Å)", "As2": "1 U at 2.76 Å, 2 Sc at 2.79 Å and 3 Ca (2 at 2.98 and 1 at 3.00 Å)"}, "lowest_mixture_of_other_formulas": [{"formula": "Ca2UAs3", "space_group": "Fddd", "share_of_atoms": 0.5, "formation_energy_eV_per_atom": -1.334, "structure_is_from": "Alexandria"}, {"formula": "ScAs", "space_group": "Fm-3m", "share_of_atoms": 0.333, "formation_energy_eV_per_atom": -1.593, "structure_is_from": "the Materials Project"}, {"formula": "CaAs", "space_group": "P-62m", "share_of_atoms": 0.167, "formation_energy_eV_per_atom": -1.288, "structure_is_from": "the Materials Project"}], "energy_above_that_mixture_meV_per_atom": 36}, "notes_on_the_results": {"notes": ["Through its 6 As, each Ca shares edges with 6 Ca, 2 U and 4 Sc, and corners with 2 U and 4 Sc. Through its 6 As, U shares edges with 6 Ca and 6 Sc, and corners with 6 Ca. Through its 6 As, Sc shares edges with 6 Ca, 3 U and 3 Sc, and corners with 6 Ca.", "The formation energy is relative to fcc Ca, α-U, hcp Sc (ferromagnetic in r²SCAN, unlike the real metal; the moments lower that metal by about 40 meV per Sc atom) and black As (not its usual form).", "No moments survive from a start with parallel spins.", "The band gap is indirect, from Γ to a point near k = (0.64, 0.01, −0.34). The least direct gap lies at Γ. Here k is in the reciprocal axes of the conventional cell.", "Spin–orbit coupling changes the gap by at most a third, and on average narrows the direct gaps by under a third of the least one, so the bands are taken not to be inverted by it.", "At its size, the gap in r²SCAN is typically 20 to 40% too narrow, by our tests, and can be under half the real one."]}, "run_times": {"relaxation_and_ground_state": ["The learned potential PET-OMat, first guess at the structure, which DFT may not use (12 atoms): 7 s on 4 vCPUs (Intel Xeon).", "r²SCAN single point, 3 runs (12 atoms): from 20 s (32 k-points, spin-polarised) to 51 s (135 k-points) on 4 vCPUs, summing to 1.7 min.", "r²SCAN single point (12 atoms, 192 k-points): 8 s on 16 vCPUs (AMD EPYC).", "r²SCAN relaxation (12 atoms, 80 k-points, 4 steps): 24 s on 16 vCPUs (AMD EPYC).", "r²SCAN single point with band energies, 2 runs (12 atoms, 84 k-points): 18 s (bands at 151 k-points) and 31 s (bands at 55 k-points) on 16 vCPUs.", "r²SCAN single point with band energies (12 atoms, 84 k-points, bands at 34 k-points): 27 s on 4 vCPUs (AMD EPYC).", "r²SCAN+SOC single point with band energies, 2 runs (12 atoms, 36 k-points): 12 s (bands at 11 k-points) and 19 s (with a search for the band edges over many further k-points) on 16 vCPUs (AMD EPYC).", "Together these used 39 vCPU-minutes."]}}